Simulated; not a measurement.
{"formula": "VO(SeO3)", "space_group": "P2_1/c", "property": "vacancy", "of": {"defect": "Se vacancy", "charge": 0}, "method": {"name": "r²SCAN+U (U = 1 eV on V) supercell, relaxed in a fixed cell", "program": "dft", "known_error": ""}, "notes": ["It is in a ferromagnetic supercell of 96 atoms that repeats every 10.4 Å.", "No start put an electron or a hole on a chosen atom, so a lower state in which one is trapped may have been missed.", "Only the neutral defect was calculated, though in a crystal with a gap a charged one may cost less.", "The remaining notes are on the crystal's structure and ground state.", "r²SCAN+U can choose the wrong magnetic order, or give one to a crystal that really has none.", "A U can give moments to a compound with one d electron that really has none, as it does the metal SrVO₃, and VO₂, whose ions really pair."], "caution": "Some of these results are doubtful; see the notes after them.", "structure": {"cell": {"a": 3.958, "b": 9.815, "c": 8.063, "beta": 98.71}, "sites": [["V", "4e", 0.0284, 0.0039, 0.3051], ["Se", "4e", 0.1896, 0.7095, 0.5309], ["O", "4e", 0.0169, 0.1293, 0.5035], ["O", "4e", 0.1113, 0.1154, 0.8944], ["O", "4e", 0.1253, 0.6646, 0.3258], ["O", "4e", 0.4355, 0.5063, 0.805]], "relaxed_in": "r²SCAN+U (U = 1 eV on V)", "starting_structure": "a calculated one from the Materials Project"}, "values": {"formation_energy_with_its_atom_put_in_its_element_eV": 1.79, "the_same_with_no_atom_moved_eV": 6.63, "element_as": "trigonal Se (space group P3_121)", "change_of_net_moment_muB": -4.0}, "ground_state": {"method": "r²SCAN+U", "program": "dft", "energy_above_hull_meV_per_atom": 8, "magnetic_order": "ferromagnetic", "kind_of_order_is_decided_in_this_method": false}, "notes_on_the_results": {"notes": ["Relaxing moves the nearest atoms: 3 O by 0.15 Å outwards on average. The only distance that shortens by 0.4 Å or more, to under 3.6 Å, is O–V, from 2.00 to 1.58 Å.", "The crystal's gap in r²SCAN+U is 1.71 eV, and the vacancy leaves 2.0 empty states in it, about 0.8 eV above the valence band, and 2.0 empty states in it, about 1.3 eV above the valence band. Further empty levels lie down to about 0.2 eV under the conduction band.", "A learned potential (PET-OMat) gave DFT its first guess. It also pushed the atoms around this vacancy to look for other minima, and the lowest that it reached in that way led DFT to a higher form. From the undistorted crystal, DFT reached the same energy. Six further starting structures for DFT had a new bond between two of the vacancy's anions, or one anion moved into the empty site. Those gave no clearly lower form. Also relaxed: the same site from a pushed guess, 0.25 eV higher (its largest move is Se's 1.60 Å and its shortest new contact is O–V at 1.59 Å); the same site from a starting structure with bonded anions, 2.18 eV higher (its largest move is O's 1.14 Å and its shortest new contact is O–O at 1.33 Å); the same site from a starting structure with an anion in the empty site, 2.33 eV higher (its largest move is O's 1.16 Å and its shortest new contact is O–O at 1.31 Å); the same site from a starting structure with an anion in the empty site, 2.46 eV higher; the same site from a starting structure with bonded anions, 2.67 eV higher; the same site from a starting structure with bonded anions, 2.89 eV higher; the same site from a starting structure with an anion in the empty site, 4.54 eV higher.", "The crystal lies above a mixture that has elemental Se, so Se's chemical potential in it may be above the element's, which would raise the energy by as much.", "The remaining notes are on the crystal's structure and ground state.", "The magnetic order is undecided, since the lowest states are too close to rank with confidence.", "The gap depends on the order: in r²SCAN+U and on the same k-points, another state, with opposed spins and no net moment, has a gap that is 0.18 eV wider."]}, "run_times": {"this_property": ["The learned potential PET-OMat, relaxations of a supercell with a vacancy (95 atoms, 1 defect position): 3.3 min on 16 vCPUs (AMD EPYC).", "r²SCAN+U relaxation in a fixed cell, 10 runs (6 k-points, spin-polarised): from 2.4 min (96 atoms, 6 steps) to 10 min (95 atoms, 15 steps) on 16 vCPUs (Intel Xeon), summing to 65 min.", "r²SCAN+U single point, 4 runs (spin-polarised): from 18 s (24 atoms, 64 k-points) to 4.8 min (95 atoms, 16 k-points) on 16 vCPUs (Intel Xeon), summing to 10 min.", "r²SCAN+U single point (24 atoms, 24 k-points, spin-polarised): 86 s on 4 vCPUs (Intel Xeon).", "Together these used 21 vCPU-hours.", "Its runs, timed or not, include those on the perfect crystal, but not any shared ones behind its element's energy."]}}